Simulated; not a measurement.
{"formula": "CsCdF3", "space_group": "Pm-3m", "property": "lattice thermal conductivity", "of": {"temperature_K": 300}, "method": {"name": "the phonons' Boltzmann equation with three-phonon, four-phonon and isotope scattering, and wave-like tunnelling between branches, on forces from r²SCAN", "program": "The DFT code, phono3py 4.13 and FourPhonon 1.3, with our own scripts for the force constants", "known_error": "In our test of r²SCAN near 300 K on 7 crystals with such strongly damped phonons, it was typically a factor of 1.4 from the measured value, and mostly too low."}, "notes": ["The crystal is taken as perfectly ordered, and any mixing of its elements on one kind of site, as in a solid solution, would usually lower the conductivity, and greatly if their masses differ widely.", "The conductivity is a mean over directions, for the perfect lattice as it is at 0 K, whether or not that survives to this temperature.", "The force constants were fitted to the forces in 74 randomly displaced supercells, with Born charges found by perturbation theory with r²SCAN.", "The strongest bonds set the cubic forces' share, which says little of a loosely held atom.", "The carriers' medians are weighted by the heat that each mode carries, and that of the free path needn't be the product of the other two. These medians follow whichever modes still carry the heat, so more scattering can raise them.", "Branches are counted from the lowest at each wavevector.", "The phonons' mesh has 2,197 wavevectors, and a listed mode's share of the heat is that of all its equivalent wavevectors together. The modes nearest Γ also stand for the longer waves that the mesh misses, so their shares, and those of the lowest frequencies, depend on the mesh. The four-phonon rates are sampled at random, so the lifetime and share of a mode that is scattered mostly that way can be far off.", "Tunnelling between branches is in the conductivity, and is left out of the shares of the heat and of the medians.", "Wavevectors q are in the reciprocal axes of the conventional cell.", "The remaining notes are on the crystal's structure and ground state.", "The gap of a halide in r²SCAN is typically 25 to 35% too narrow, by our tests."], "caution": "Some of these results are doubtful; see the notes after them.", "values": {"conductivity_W_per_m_K": 2.0, "isotopically_pure_conductivity_W_per_m_K": 2.1, "conductivity_in_100_nm_grains_W_per_m_K": 1.8, "frequency_below_which_heat_is_carried_in_100_nm_grains_cm-1": {"50%": 85, "90%": 207}, "percent_of_heat_by_the_lowest_three_branches_in_100_nm_grains": 43, "lattice_thermal_diffusivity_mm2_per_s": 0.96, "isochoric_heat_capacity_MJ_per_m3_K": 2.14, "heat_carriers": {"median_free_path_nm": 4.5, "median_speed_km_per_s": 2.1, "median_lifetime_ps": 2.8, "percent_of_heat_capacity_that_carries_half_the_heat": 4.1}, "frequency_below_which_heat_is_carried_cm-1": {"50%": 75, "90%": 167}, "percent_of_heat_by_frequency_cm-1": {"0 to 50": 37, "50 to 100": 32, "100 to 150": 18, "150 to 200": 4, "200 to 250": 1, "250 to 300": 0, "300 to 350": 5, "over 350": 3}, "percent_of_heat_by_branch": {"1": 17, "2": 15, "3": 18, "4": 14, "5": 9, "6": 6, "7 to 15": 21}, "modes_that_carry_the_most_heat": [{"branch": 3, "at": "q = (1/13, 0, 0)", "equivalent_wavevectors": 6, "frequency_cm-1": 25, "speed_km_per_s": 4.2, "lifetime_ps": 21, "percent_of_heat": 4.7}, {"branch": 3, "at": "q = (1/13, 1/13, 0)", "equivalent_wavevectors": 12, "frequency_cm-1": 33, "speed_km_per_s": 3.9, "lifetime_ps": 14, "percent_of_heat": 4.6}, {"branch": 1, "at": "q = (1/13, 0, 0)", "equivalent_wavevectors": 6, "frequency_cm-1": 12, "speed_km_per_s": 2.0, "lifetime_ps": 48, "percent_of_heat": 2.5}, {"branch": 2, "at": "q = (1/13, 0, 0)", "equivalent_wavevectors": 6, "frequency_cm-1": 12, "speed_km_per_s": 2.0, "lifetime_ps": 48, "percent_of_heat": 2.5}, {"branch": 1, "at": "q = (1/13, 1/13, 0)", "equivalent_wavevectors": 12, "frequency_cm-1": 16, "speed_km_per_s": 2.0, "lifetime_ps": 26, "percent_of_heat": 2.3}, {"branch": 3, "at": "q = (2/13, 1/13, 0)", "equivalent_wavevectors": 24, "frequency_cm-1": 51, "speed_km_per_s": 3.2, "lifetime_ps": 5.6, "percent_of_heat": 2.0}, {"branch": 3, "at": "q = (1/13, 1/13, 1/13)", "equivalent_wavevectors": 8, "frequency_cm-1": 40, "speed_km_per_s": 3.7, "lifetime_ps": 9.9, "percent_of_heat": 1.8}, {"branch": 2, "at": "q = (1/13, 1/13, 0)", "equivalent_wavevectors": 12, "frequency_cm-1": 21, "speed_km_per_s": 2.4, "lifetime_ps": 14, "percent_of_heat": 1.8}], "heat_capacity_weighted_anharmonic_linewidth_percent_of_frequency": 5.8, "cubic_forces_at_classical_thermal_displacements_percent_of_harmonic": 27, "four_phonon_percent_of_heat_carrying_phonons_scattering": 18, "tunnelling_percent_of_conductivity": 13}, "structure": {"cell": {"a": 4.476}, "sites": [["Cs", "1a", 0, 0, 0], ["Cd", "1b", 0.5, 0.5, 0.5], ["F", "3c", 0, 0.5, 0.5]], "relaxed_in": "r²SCAN", "starting_structure": "a calculated one from the Materials Project"}, "ground_state": {"method": "r²SCAN", "program": "dft", "energy_above_hull_meV_per_atom": 0, "magnetic_order": "none"}, "notes_on_the_results": {"notes": ["The conductivity would be 25% higher without four-phonon scattering, and unchanged in the relaxation-time approximation.", "Our own correction for the longest sound waves, which phono3py's mesh samples poorly, gives 7% of the conductivity.", "The grains' walls are taken to scatter every phonon. The conductivity in grains includes 0.26 W/(m K) of tunnelling, which was calculated again with the walls' scattering added to the modes' widths.", "Tunnelling isn't calculated again for the mean values without four-phonon scattering and with one isotope of each element, but is held at 0.26 W/(m K).", "By the fitted force constants, the lowest optical mode at Γ is 85 cm⁻¹, with 55% of its kinetic energy on Cs and 37% on Cd; and the lowest mode of the waves that double the cell, at X, is 61 cm⁻¹, moving the atoms mostly across the wavevector, with 98% of its kinetic energy on Cs. A mode can be low because its atoms are heavy, so these shares needn't show which atom is held most loosely.", "At 300 K its phonons are strongly damped. Heat then also shifts their frequencies, which is left out, and can change the value by a third or more.", "A separate calculation of its harmonic spectrum, by frozen waves, found no imaginary mode at its own wavevectors."]}, "run_times": {"this_property": ["Drawing of randomly displaced supercells: 1 s on 4 vCPUs (AMD EPYC).", "r²SCAN single point, 76 runs: from 6 s (20 atoms, 2×2×2 k-mesh) to 28 s (25 atoms, 12 k-points) on 4 vCPUs, summing to 17 min.", "r²SCAN single point, 2 runs (30 atoms, 18 k-points): 9 to 10 s each on 16 vCPUs (AMD EPYC).", "r²SCAN DFPT permittivity and Born charges with their ground state (5 atoms, 5×5×5 k-mesh, further k-points of its own for the field's response): 12 s on 4 vCPUs (AMD EPYC).", "phono3py and FourPhonon, phonon Boltzmann transport with three-phonon scattering and randomly sampled four-phonon processes, after a fit of force constants to given forces (5 atoms, 2,197 three-phonon q-points): 1.7 min on 16 vCPUs (AMD EPYC).", "Together these used 99 vCPU-minutes."]}}